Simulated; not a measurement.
{"formula": "Hf3Ti2Zn3", "space_group": "Immm", "property": "relaxed structure and formation energy", "method": {"name": "r²SCAN", "program": "dft", "known_error": "On alloys and other crystals with few anions or none in our tests, it missed measured formation enthalpies by 0.05 eV per atom and volumes by 1.5% on average. Its competing phases and elements may have used any of our builds. Put on one zero, their energies agreed within 0.13 meV per atom in nine of ten, but about one magnetic run in fifty ended in another state."}, "notes": ["A learned potential took the relaxation's first steps, and DFT finished it. No distortion of lower symmetry was looked for, except any that an order of spins or orbitals brings, so the crystal may be unstable against one.", "The values with spin–orbit coupling rest on a further run, with no atom moved and the spins started along c. All the others leave it out.", "The hull is built from a list of measured and predicted phases of these elements, in the same method. Most of those were relaxed by a learned potential and then loosely by DFT, which in a few left the potential's cell as it was.", "In our tests the cohesive energies of 22 transition metals missed by 0.4 eV per atom on average, and a compound carries its elements' errors in proportion.", "The states at the Fermi level are averaged over about 0.1 eV.", "A label such as Hf1 counts that element's sites, in the structure's order.", "The formation energy is relative to hcp Hf, ω-Ti (lower in r²SCAN than its usual form) and hcp Zn.", "Our list of phases has no other structure of this formula, so none was compared.", "r²SCAN can give a metal moments that are too large, or that the real one lacks, and can choose the wrong order."], "caution": "Some of these results are doubtful; see the notes after them.", "values": {"formation_energy_eV_per_atom": -0.172, "energy_above_hull_meV_per_atom": 42, "cohesive_energy_eV_per_atom": 4.28, "band_gap_eV": 0.0, "states_at_fermi_level_per_eV_per_atom": 0.51, "unenhanced_sommerfeld_coefficient_mJ_per_K2_per_mol_of_atoms": 1.2, "density_g_per_cm3": 9.68, "volume_Å3_per_atom": 17.74, "magnetic_order": "ferromagnetic", "kind_of_order_is_decided_in_this_method": false, "net_moment_μB_per_formula_unit": 1.39, "formation_energy_with_spin_orbit_eV_per_atom": -0.173, "band_gap_with_spin_orbit_eV": 0.0, "states_at_fermi_level_with_spin_orbit_per_eV_per_atom": 0.51, "dimensions_of_bonding": 3, "is_polar": false, "nearest_neighbours_Å": {"Ti–Zn": 2.73, "Hf–Zn": 2.82}, "neighbours": {"Hf1": "8 Zn (4 at 2.82 and 4 at 2.90 Å) and 6 Hf at 3.29 Å", "Hf2": "6 Zn (4 at 2.82 and 2 at 2.88 Å), 4 Ti (2 at 2.98 and 2 at 3.18 Å) and 4 Hf at 3.29 Å", "Ti": "2 Zn at 2.73 Å, 6 Ti (4 at 2.83 and 2 at 3.29 Å) and 4 Hf (2 at 2.98 and 2 at 3.18 Å)", "Zn1": "8 Hf (4 at 2.82 and 4 at 2.88 Å) and 6 Zn (2 at 3.29 and 4 at 3.31 Å)", "Zn2": "2 Ti at 2.73 Å, 6 Hf (4 at 2.82 and 2 at 2.90 Å) and 4 Zn (2 at 3.29 and 2 at 3.31 Å)"}, "lowest_mixture_of_other_formulas": [{"formula": "Hf2Zn", "space_group": "I4/mmm", "share_of_atoms": 0.562, "formation_energy_eV_per_atom": -0.202, "structure_is_from": "the Materials Project"}, {"formula": "TiZn", "space_group": "P4/mmm", "share_of_atoms": 0.25, "formation_energy_eV_per_atom": -0.263, "structure_is_by_analogy": true}, {"formula": "Ti2Zn", "space_group": "I4/mmm", "share_of_atoms": 0.188, "formation_energy_eV_per_atom": -0.18, "structure_is_from": "the Materials Project"}], "energy_above_that_mixture_meV_per_atom": 42}, "structure": {"cell": {"a": 3.287, "b": 4.586, "c": 18.828}, "sites": [["Hf", "2a", 0, 0, 0], ["Hf", "4j", 0.5, 0, 0.3747], ["Ti", "4i", 0, 0, 0.2427], ["Zn", "2c", 0.5, 0.5, 0], ["Zn", "4j", 0.5, 0, 0.1266]], "relaxed_in": "r²SCAN", "before_relaxation": {"source": "a calculated one from the Alexandria database", "space_group": "Immm", "cell": {"a": 3.223, "b": 4.702, "c": 18.985}, "sites": [["Hf", "2a", 0, 0, 0], ["Hf", "4j", 0.5, 0, 0.3731], ["Ti", "4i", 0, 0, 0.2426], ["Zn", "2c", 0.5, 0.5, 0], ["Zn", "4j", 0.5, 0, 0.1261]]}}, "notes_on_the_results": {"notes": ["The magnetic order is undecided, since the lowest states are too close to rank with confidence."]}, "run_times": {"relaxation_and_ground_state": ["The learned potential PET-MAD, first guess at the structure, which DFT may not use (8 atoms): 13 s on 4 vCPUs (Intel Xeon).", "r²SCAN single point, 7 runs (8 atoms): from 12 s (336 k-points, light settings) to 28 s (392 k-points, spin-polarised, light settings) on 4 vCPUs (AMD EPYC), summing to 2.5 min.", "r²SCAN single point, 13 runs (spin-polarised): from 8 s (8 atoms, 480 k-points, light settings) to 2.3 min (32 atoms, 240 k-points) on 16 vCPUs (AMD EPYC), summing to 10 min.", "r²SCAN relaxation, 2 runs (spin-polarised): 21 s (8 atoms, 336 k-points, 6 steps) and 3.3 min (32 atoms, 80 k-points, 7 steps) on 16 vCPUs (AMD EPYC).", "r²SCAN single point (8 atoms, 336 k-points, spin-polarised, light settings): 6.7 min on 4 vCPUs (AMD EPYC).", "r²SCAN single point, 2 runs (16 atoms, spin-polarised, light settings): 30 s (196 k-points) and 76 s (168 k-points) on 16 vCPUs (AMD EPYC).", "r²SCAN single point with band energies (8 atoms, 960 k-points, bands at 286 k-points, spin-polarised): 32 s on 16 vCPUs (AMD EPYC).", "r²SCAN single point with density of states (8 atoms, 200 k-points, 1,600-point k-mesh for the density of states, spin-polarised): 19 s on 16 vCPUs (AMD EPYC).", "r²SCAN+SOC single point with density of states (8 atoms, 200 k-points, 1,600-point k-mesh for the density of states): 53 s on 16 vCPUs (AMD EPYC).", "Together these used 5.2 vCPU-hours."]}}